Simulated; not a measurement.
{"material": "amorphous Si₅₉Mg₂₇B₁₄ oxynitride with 54% N", "nominal_atomic_percent": {"B": 6.07, "Mg": 11.7, "N": 30.59, "O": 26.06, "Si": 25.57}, "how_its_cells_were_made": "The learned potential PET-MAD-S 1.6 cooled 6 melts of about 98 atoms (starting temperature 4000 to 4300 K) at 110 to 120 K/ps, with its pressure corrected to DFT's, to 45% of their starting temperature, and then to 300 K in a few ps. VASP, in r²SCAN+rVV10 without spin, then relaxed each glass's atoms and volume at 0 K. Springs kept the hot anions from pairing. So fast a quench leaves more disorder than a real glass has, and the composition may really crystallise or unmix.", "caution": "Some of these results are doubtful; see the notes after them.", "cell": "Number 3 of 6. One cell's values scatter about the glass's.", "atoms_in_the_cell": {"B": 6, "Mg": 12, "N": 30, "O": 26, "Si": 25}, "structure": {"method": "A learned potential's quench, last relaxed in r²SCAN+rVV10 by our DFT code.", "cubic_cell_side_angstrom": 10.477, "positions_angstrom": {"B": [[0.46, 6.69, 2.83], [2.55, 6.15, 2.22], [6.95, 0.24, 9.93], [3.44, 0.65, 7.67], [3.1, 8.93, 0.07], [8.72, 9.27, 8.82]], "Mg": [[2.24, 1.66, 0.78], [1.06, 5.11, 0.23], [8.33, 5.71, 2.86], [4.75, 6.71, 6.04], [3.42, 3.61, 8.79], [5.41, 7.87, 8.89], [10.46, 2.82, 6.26], [0.98, 0.29, 4.34], [5.98, 10.31, 1.84], [0.94, 9.85, 1.72], [8.45, 0.75, 6.81], [3.94, 9.16, 3.99]], "N": [[8.43, 8.51, 4.88], [0.67, 8.85, 5.78], [8.32, 0.14, 9.4], [0.05, 3.94, 4.52], [1.34, 6.44, 1.7], [9.01, 2.71, 10.34], [8.64, 8.1, 9.81], [0.28, 0.94, 0.4], [10.33, 1.54, 8.0], [7.42, 8.55, 2.12], [3.1, 8.05, 5.62], [6.23, 9.52, 10.24], [6.61, 7.55, 6.87], [9.66, 7.2, 2.65], [6.26, 3.91, 0.44], [9.07, 1.63, 4.95], [1.56, 7.31, 7.93], [9.05, 9.37, 7.47], [9.39, 6.74, 6.82], [6.36, 6.09, 2.46], [7.77, 3.99, 3.75], [3.49, 7.84, 9.94], [4.39, 0.62, 4.47], [6.16, 2.55, 5.84], [3.64, 5.86, 2.85], [9.8, 10.04, 3.05], [6.41, 1.54, 10.29], [7.22, 4.75, 6.4], [2.4, 10.1, 7.66], [1.01, 6.51, 4.23]], "O": [[4.22, 6.6, 7.88], [1.94, 9.03, 3.39], [5.23, 4.99, 4.81], [5.82, 8.07, 4.43], [6.62, 10.26, 5.92], [0.93, 3.42, 1.11], [4.78, 1.46, 1.89], [2.48, 5.23, 9.39], [0.81, 4.89, 6.8], [7.23, 0.7, 3.03], [1.35, 1.43, 5.88], [8.32, 5.61, 0.65], [2.65, 10.0, 0.61], [4.8, 8.68, 2.29], [6.3, 6.95, 0.01], [2.71, 4.67, 5.16], [4.69, 0.67, 7.22], [10.25, 5.79, 9.24], [3.71, 2.72, 0.03], [9.46, 2.24, 2.58], [7.5, 2.87, 8.3], [7.73, 5.76, 8.66], [5.08, 3.88, 8.06], [2.27, 1.2, 2.8], [2.72, 1.83, 8.07], [3.97, 3.19, 3.43]], "Si": [[5.19, 2.46, 0.6], [7.26, 8.34, 0.39], [6.89, 8.64, 5.6], [7.39, 2.91, 9.96], [9.54, 8.38, 6.22], [9.66, 1.24, 9.55], [8.77, 6.38, 9.72], [5.43, 0.98, 5.73], [1.12, 5.04, 5.09], [8.88, 8.59, 3.15], [1.35, 1.01, 7.44], [2.93, 6.69, 8.83], [7.71, 6.24, 7.08], [6.58, 5.54, 0.91], [9.17, 3.14, 4.06], [0.29, 6.19, 7.67], [3.78, 1.6, 3.26], [3.84, 4.68, 3.98], [8.73, 0.81, 3.46], [2.04, 8.61, 6.88], [5.99, 7.69, 2.77], [10.16, 2.41, 1.08], [6.38, 3.51, 7.3], [6.63, 4.04, 4.95], [1.69, 8.0, 4.62]]}}, "density": {"method": "The volume that VASP's r²SCAN+rVV10 gave after the learned potential's quench.", "known_error": "It was 4% from the measured density (root mean square) in 45 oxide glasses and dense films.", "g_per_cm3": 2.74}, "thermal_conductivity": {"method": "Calculated by the harmonic theory of Allen and Feldman, in r²SCAN+rVV10 without spin, by our plane-wave PAW DFT code. That relaxed the cell's atoms again at its volume, to 0.003 eV/Å, and found its force constants by perturbation theory, at 500 eV and Γ. They were interpolated to 4×4×4 wavevectors, with the long-ranged forces of the Born charges. A mode's diffusivity sums its couplings to the others by the heat flux, and we gave that sum's delta function a Gaussian's standard deviation of 1.6 meV, which is four spacings of the lower half of the modes. The modes have Bose–Einstein statistics, and the structure is frozen at every temperature. Anharmonicity, the long free paths of sound waves, any electrons' heat and a film's interfaces are left out.", "known_error": "It usually reads low, and it failed its check on films. For about 55 bulk oxide glasses at room temperature, it gave a median 0.8 of the measured value, and 0.65 to 1.1 for eight in ten. About a quarter of those were measured as diffusivities, which we multiplied by our own heat capacities. For 19 oxide and nitride films the median was 0.8 too, but that range was 0.5 to 1.6, and it predicted the changes between one laboratory's films no better than assuming none. In–Zn and In–Ga–Zn oxides read 0.45 to 0.75, and no oxide of Hf or Zr could be checked. Other temperatures are nearly unchecked, and the cold values can be much lower still, as Si₃N₄'s was at 100 K.", "at_300_k_w_per_m_k": 1.11, "along_x_y_and_z_at_300_k_w_per_m_k": [1.12, 1.2, 1.01], "by_temperature_w_per_m_k": {"100 K": 0.482, "150 K": 0.722, "200 K": 0.895, "250 K": 1.02, "300 K": 1.11, "400 K": 1.23, "500 K": 1.31, "600 K": 1.35}}, "dielectric_response": {"method": "Perturbation theory in r²SCAN+rVV10 by our DFT code, on a shifted 2×2×2 mesh, with the ions' part from the harmonic modes at Γ. One soft mode can dominate that part in a cell.", "known_error": "These weren't themselves checked against measurements. In 356 oxide cells both constants were a median 2% above those of a method in VASP, whose static constant erred by about 25% against measured oxides. That one was 1.6 to 1.8 times too high for five of nine films with much La or Zr, and only 0.4 to 0.6 of the four highest measured constants, those of Nb₂O₅, SrTa₂O₆, LaLuO₃ and a bismuth borate.", "electronic_dielectric_constant": 3.21, "static_dielectric_constant": 7.64, "mean_born_charges_e": {"B": 1.9, "Mg": 2.11, "N": -2.19, "O": -1.88, "Si": 3.11}}, "notes_on_the_results": {"caution": ["In this cell, as last relaxed in r²SCAN+rVV10 by our DFT code, boron has only two neighbours within 2 Å at 2 of 6 sites. The learned potential's fast quench often leaves such atoms, which a real glass needn't have. In r²SCAN+rVV10, cells with them typically have a harmonic mode at 1,800 to 2,100 cm⁻¹, which cells without them lack."]}, "run_times": ["r²SCAN+rVV10 relaxation, perturbation theory with a field and Allen–Feldman sums in our DFT code (99 atoms): 342 s on 16 vCPUs (AMD EPYC)."]}